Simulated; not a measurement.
{"case": "Si in place of Ge at the interface of GaAs on Ge(001)", "method": "The results below are calculated by density functional theory, and not measured. Each follows the name of its functional. The learned potential PET-MAD relaxed 133 starting structures. From its lowest, r²SCAN in our DFT code (PAW, 500 eV, Gaussian smearing of 0.1 eV) relaxed 5 to 0.02 eV/Å on a shifted 3×3 k-mesh, and gave the listed sites' values on 5×5. The cell keeps the clean superlattice's size. HSE06, also in our DFT code, ran on the whole cell at r²SCAN's structures. Its value is its difference from r²SCAN on 2×2, added to r²SCAN's. Taking that on 2×2 with another shift instead moves the energies and shifts that are given by up to 0.01 eV. Band edges are the bulk crystal's in the same functional, placed in the cell by the potential at its atoms. For the lower density, only each region's lowest site, and any undistorted rival of a distorted one, were relaxed again by r²SCAN in a wider cell, with spin where they had it and values on 3×3. The meshes leave a change of under about 0.03 eV between the densities unresolved. A site has spin only where a moment is given. Nothing has spin–orbit coupling.", "check_against_measurements": "Eight partition energies, of B, P and As between Si or Ge and SiGe and of Be and Zn at junctions on GaAs and InP, were compared with values worked out from measured concentrations, after scaling to the measured alloy where that differed. r²SCAN had the preferred side right in all eight and missed them by 0.05 eV (root mean square), and HSE06 by 0.07 eV, against 0.12 eV for guessing no preference. Arsenic was tested only against Ge, and the values on Si are means over two ordered alloys, of which that with 25% Ge gave P no preference. No measurement tested the segregation energies to the interface itself, the shifts, the offsets, any interstitial, any other dopant or host, or any other sort of junction.", "numerical_checks": "In 13 cases at such junctions, r²SCAN single points in VASP came within 0.02 eV of our DFT code's for one segregation energy each and any shift, and a finer k-mesh moved those by up to 0.02 eV. A longer search found no lower site for that energy. In eight more, with Li, Na, Cu, Br, Tl, Pb, Sc and Cd, r²SCAN in VASP came within 0.03 eV.", "limits": "This is one ordered interface at 0 K, with one dopant atom in each cell. It has no steps, dislocations, vacancies, clusters or second phases, which can dominate a real sample, and nothing tests whether so much of the dopant would dissolve.", "interface": "Calculated figures here are r²SCAN's, unless another method is named. The cell is a coherent (001) superlattice of 28 Å of Ge and 28 Å of GaAs, in the diamond and zinc-blende structures, at r²SCAN's lattice constant of Ge (a = 5.676 Å). The GaAs is stretched by 0.2% in the plane. Each interface has one plane of Ge and Ga in a chequered pattern, between a plane of Ge and one of As, which keeps it neutral. In r²SCAN the clean cell has a gap of only 0.23 eV on a k-mesh through Γ, so a small shift of the bands can move charge between the layers. The atoms and the period were relaxed in r²SCAN from the ideal lattice's sites. No other arrangement was tried, and there are no dislocations.", "definitions": "The segregation energy is that of the cell with Si on the lowest site found at the interface, less that with it on the lowest found in one side's interior, both in place of Ge. It is negative where the dopant prefers the interface, which reaches from about 3.5 Å under the boundary to 3.6 Å over it. The boundary is the height at which Ge, below, meets GaAs. The energies in sites count from that lowest site at the interface. Every cell is neutral and has one dopant, so in an interior too the dopants form a sheet. Its carriers can pass to the other side, 1 to 2 nm away, so that reference isn't a bulk crystal's at a set Fermi level. The shift is the rise that the dopant gives to the bands of GaAs against those of Ge, from the electrostatic potential at each side's deep atoms, followed along its slope to the boundary. Only one of the cell's two interfaces is doped. An offset is the edge of GaAs less that of Ge. Si was also tried as an interstitial, with DFT only where the potential put that near the lowest. Sites that replace different atoms are compared at the chemical potentials that the crystals Ge and GaAs set. It wasn't tried in place of Ga or As, where it may lie lower.", "dopant_density_in_1e14_per_cm2": 1.55, "segregation_energy_eV": {"from the interior of Ge": {"r2SCAN": -0.07, "HSE06": -0.07}}, "band_offset_shift_eV": {"r2SCAN": -0.03, "HSE06": -0.03}, "lowest_site_at_the_interface": {"relaxed_in": "r2SCAN", "place": "the first atomic layer of Ge", "sort": "in place of Ge", "height_over_the_boundary_A": 0.0, "neighbours": "2 Ge at 2.40 Å and 2 As at 2.42 Å", "replaces_atom": 79}, "band_offsets_eV": {"r2SCAN": {"clean": {"valence": -0.75, "conduction": -0.16}, "doped": {"valence": -0.78, "conduction": -0.19}}, "HSE06": {"clean": {"valence": -0.8, "conduction": -0.23}, "doped": {"valence": -0.83, "conduction": -0.26}}}, "at_a_lower_density_in_r2SCAN": {"dopant_density_in_1e14_per_cm2": 0.78, "segregation_energy_eV": {"from the interior of Ge": -0.07}, "band_offset_shift_eV": -0.02, "neighbours_at_the_interface": "2 Ge at 2.40 Å and 2 As at 2.42 Å"}, "sites": [{"relaxed_in": "r2SCAN", "place": "the interior of Ge", "sort": "in place of Ge", "height_over_the_boundary_A": -15.6, "neighbours": "4 Ge at 2.42 Å", "replaces_atom": 33, "counts_as_the_interface": false, "energy_eV": {"r2SCAN": 0.07, "HSE06": 0.07}}, {"relaxed_in": "r2SCAN", "place": "the seventh atomic layer of Ge", "sort": "in place of Ge", "height_over_the_boundary_A": -8.5, "neighbours": "4 Ge at 2.42 Å", "replaces_atom": 53, "counts_as_the_interface": false, "energy_eV": {"r2SCAN": 0.07}}, {"relaxed_in": "r2SCAN", "place": "the third atomic layer of Ge", "sort": "in place of Ge", "height_over_the_boundary_A": -2.8, "neighbours": "4 Ge at 2.42 Å", "replaces_atom": 69, "counts_as_the_interface": true, "energy_eV": {"r2SCAN": 0.06, "HSE06": 0.06}, "band_offset_shift_eV": {"r2SCAN": -0.01, "HSE06": -0.01}}, {"relaxed_in": "r2SCAN", "place": "the second atomic layer of Ge", "sort": "in place of Ge", "height_over_the_boundary_A": -1.4, "neighbours": "1 Ga at 2.39 Å and 3 Ge at 2.41 to 2.42 Å", "replaces_atom": 73, "counts_as_the_interface": true, "energy_eV": {"r2SCAN": 0.1}, "band_offset_shift_eV": {"r2SCAN": 0.0}}, {"relaxed_in": "r2SCAN", "place": "the first atomic layer of Ge", "sort": "in place of Ge", "height_over_the_boundary_A": 0.0, "neighbours": "2 Ge at 2.40 Å and 2 As at 2.42 Å", "replaces_atom": 79, "counts_as_the_interface": true, "energy_eV": {"r2SCAN": 0.0, "HSE06": 0.0}, "band_offset_shift_eV": {"r2SCAN": -0.03, "HSE06": -0.03}}], "change_in_an_electrons_potential_energy": {"about": "In r²SCAN, with the dopant on that lowest site: the median over the other atoms in slices of 4 Å, against the deep atoms of Ge.", "height_over_the_boundary_A": [-25, -22, -18, -14, -10, -6, -2, 2, 6, 10, 14, 18, 22, 26, 28], "eV": [-0.01, 0.0, 0.0, 0.0, 0.0, 0.01, 0.0, -0.03, -0.02, -0.02, -0.02, -0.01, -0.01, -0.01, -0.01]}, "structures": {"about": "Cartesian positions in Å, both relaxed in r²SCAN. The doped one has the lowest site at the interface, and began from PET-MAD's relaxed structure. Atoms count from 1.", "cell": [[8.0271, 0.0, 0.0], [0.0, 8.0271, 0.0], [0.0, 0.0, 56.6825]], "boundary_z": 27.61, "clean": ["Ge 1.981 0.001 0.694", "Ge 5.995 4.014 0.694", "Ge 6.045 0.001 0.694", "Ge 2.031 4.014 0.694", "Ge 2.006 2.007 2.114", "Ge 6.020 6.021 2.114", "Ge 2.006 6.021 2.114", "Ge 6.020 2.007 2.114", "Ge 4.013 2.020 3.535", "Ge -0.001 6.034 3.535", "Ge 4.013 6.009 3.535", "Ge -0.001 1.995 3.535", "Ge -0.001 0.001 4.963", "Ge 4.013 4.015 4.963", "Ge 4.013 0.001 4.942", "Ge -0.001 4.015 4.942", "Ge 2.011 0.001 6.373", "Ge 6.024 4.015 6.373", "Ge 6.015 0.001 6.373", "Ge 2.001 4.015 6.373", "Ge 2.006 2.008 7.792", "Ge 6.020 6.022 7.792", "Ge 2.006 6.022 7.792", "Ge 6.020 2.008 7.792", "Ge 4.013 2.010 9.212", "Ge -0.001 6.024 9.212", "Ge 4.013 6.020 9.212", "Ge -0.001 2.007 9.212", "Ge -0.001 0.002 10.633", "Ge 4.013 4.015 10.633", "Ge 4.013 0.002 10.630", "Ge -0.001 4.015 10.630", "Ge 2.006 0.002 12.051", "Ge 6.020 4.015 12.051", "Ge 6.019 0.002 12.051", "Ge 2.005 4.015 12.052", "Ge 2.006 2.009 13.471", "Ge 6.019 6.022 13.471", "Ge 2.006 6.022 13.471", "Ge 6.019 2.009 13.471", "Ge 4.013 2.008 14.891", "Ge -0.001 6.021 14.891", "Ge 4.013 6.023 14.891", "Ge -0.001 2.009 14.891", "Ge -0.001 0.002 16.309", "Ge 4.013 4.015 16.309", "Ge 4.013 0.002 16.312", "Ge -0.001 4.015 16.312", "Ge 2.004 0.002 17.730", "Ge 6.017 4.015 17.730", "Ge 6.021 0.002 17.730", "Ge 2.008 4.015 17.730", "Ge 2.006 2.008 19.150", "Ge 6.019 6.022 19.150", "Ge 2.006 6.022 19.150", "Ge 6.019 2.008 19.150", "Ge 4.013 2.003 20.569", "Ge -0.001 6.017 20.569", "Ge 4.013 6.026 20.569", "Ge -0.001 2.013 20.569", "Ge -0.001 0.001 21.979", "Ge 4.013 4.015 21.979", "Ge 4.012 0.001 22.000", "Ge -0.001 4.015 22.000", "Ge 1.993 0.001 23.407", "Ge 6.007 4.014 23.407", "Ge 6.032 0.001 23.407", "Ge 2.018 4.014 23.407", "Ge 2.006 2.007 24.828", "Ge 6.019 6.021 24.828", "Ge 2.006 6.021 24.828", "Ge 6.019 2.007 24.828", "Ge 4.012 2.032 26.247", "Ge -0.001 6.046 26.247", "Ge 4.012 5.996 26.247", "Ge -0.001 1.982 26.247", "Ga -0.001 0.000 27.627", "Ga 4.013 4.014 27.627", "Ge 4.013 0.000 27.606", "Ge -0.001 4.014 27.606", "As 2.015 0.000 29.082", "As 6.029 4.013 29.082", "As 6.010 0.000 29.082", "As 1.997 4.013 29.082", "Ga 2.006 2.007 30.497", "Ga 6.020 6.020 30.497", "Ga 2.006 6.020 30.497", "Ga 6.019 2.006 30.497", "As 4.013 2.020 31.912", "As -0.001 6.034 31.912", "As 4.013 6.005 31.911", "As -0.001 1.992 31.912", "Ga -0.001 -0.001 33.339", "Ga 4.013 4.013 33.339", "Ga 4.013 -0.001 33.315", "Ga -0.001 4.013 33.315", "As 2.012 -0.001 34.741", "As 6.025 4.013 34.741", "As 6.014 -0.001 34.741", "As 2.001 4.013 34.741", "Ga 2.006 2.006 36.155", "Ga 6.020 6.019 36.155", "Ga 2.006 6.019 36.155", "Ga 6.020 2.006 36.155", "As 4.013 2.007 37.570", "As -0.001 6.021 37.570", "As 4.013 6.017 37.570", "As -0.001 2.004 37.570", "Ga 0.000 -0.001 38.985", "Ga 4.013 4.012 38.985", "Ga 4.013 -0.001 38.982", "Ga 0.000 4.012 38.982", "As 2.007 -0.001 40.398", "As 6.020 4.012 40.398", "As 6.019 -0.001 40.398", "As 2.006 4.012 40.398", "Ga 2.007 2.005 41.812", "Ga 6.020 6.019 41.812", "Ga 2.007 6.019 41.812", "Ga 6.020 2.005 41.812", "As 4.013 2.005 43.226", "As 0.000 6.018 43.226", "As 4.013 6.019 43.226", "As 0.000 2.006 43.226", "Ga 0.000 -0.001 44.639", "Ga 4.013 4.012 44.639", "Ga 4.013 -0.002 44.641", "Ga 0.000 4.012 44.641", "As 2.005 -0.001 46.054", "As 6.019 4.012 46.054", "As 6.022 -0.001 46.054", "As 2.008 4.012 46.054", "Ga 2.007 2.005 47.468", "Ga 6.020 6.019 47.468", "Ga 2.007 6.019 47.468", "Ga 6.020 2.005 47.468", "As 4.013 2.000 48.882", "As 0.000 6.014 48.882", "As 4.013 6.025 48.882", "As 0.000 2.011 48.882", "Ga 0.000 -0.001 50.284", "Ga 4.013 4.013 50.284", "Ga 4.013 -0.001 50.309", "Ga 0.000 4.013 50.309", "As 1.992 -0.001 51.712", "As 6.006 4.013 51.712", "As 6.034 -0.001 51.712", "As 2.021 4.013 51.712", "Ga 2.006 2.006 53.127", "Ga 6.020 6.020 53.127", "Ga 2.006 6.020 53.127", "Ga 6.020 2.006 53.127", "As 4.013 1.998 54.542", "As 0.000 6.011 54.542", "As 4.013 6.029 54.542", "As 0.000 2.016 54.542", "Ga 0.000 0.000 55.997", "Ga 4.013 4.014 55.997", "Ge 4.013 0.000 56.018", "Ge 0.000 4.014 56.018"], "doped": ["Ge 1.981 -0.014 0.691", "Ge 5.994 3.999 0.691", "Ge 6.044 -0.014 0.691", "Ge 2.031 3.999 0.691", "Ge 2.005 1.993 2.112", "Ge 6.019 6.006 2.112", "Ge 2.005 6.006 2.112", "Ge 6.019 1.992 2.112", "Ge 4.012 2.005 3.533", "Ge -0.001 6.019 3.533", "Ge 4.012 5.994 3.533", "Ge -0.001 1.981 3.533", "Ge -0.001 -0.014 4.963", "Ge 4.012 4.000 4.963", "Ge 4.012 -0.014 4.942", "Ge -0.001 4.000 4.942", "Ge 2.010 -0.013 6.374", "Ge 6.024 4.000 6.373", "Ge 6.014 -0.013 6.374", "Ge 2.001 4.000 6.374", "Ge 2.005 1.994 7.794", "Ge 6.019 6.007 7.794", "Ge 2.005 6.007 7.794", "Ge 6.019 1.994 7.794", "Ge 4.012 1.996 9.215", "Ge -0.002 6.009 9.215", "Ge 4.012 6.006 9.215", "Ge -0.002 1.992 9.215", "Ge -0.002 -0.013 10.637", "Ge 4.012 4.001 10.637", "Ge 4.012 -0.013 10.634", "Ge -0.002 4.001 10.635", "Ge 2.006 -0.012 12.056", "Ge 6.019 4.001 12.057", "Ge 6.018 -0.013 12.056", "Ge 2.005 4.002 12.057", "Ge 2.005 1.994 13.477", "Ge 6.018 6.008 13.478", "Ge 2.005 6.009 13.478", "Ge 6.018 1.994 13.478", "Ge 4.011 1.993 14.899", "Ge -0.002 6.008 14.897", "Ge 4.012 6.010 14.899", "Ge -0.002 1.995 14.897", "Ge -0.002 -0.012 16.317", "Ge 4.012 4.001 16.317", "Ge 4.011 -0.012 16.324", "Ge -0.002 4.002 16.319", "Ge 2.001 -0.013 17.742", "Ge 6.017 4.001 17.738", "Ge 6.023 -0.011 17.741", "Ge 2.007 4.001 17.738", "Ge 2.003 1.996 19.161", "Ge 6.021 6.007 19.159", "Ge 2.003 6.005 19.161", "Ge 6.021 1.997 19.161", "Ge 4.012 1.989 20.577", "Ge -0.002 5.998 20.584", "Ge 4.013 6.012 20.577", "Ge -0.001 2.003 20.585", "Ge -0.001 -0.014 21.987", "Ge 4.013 4.001 21.986", "Ge 4.012 -0.013 22.007", "Ge -0.002 4.001 22.028", "Ge 1.993 -0.014 23.414", "Ge 5.996 4.000 23.428", "Ge 6.031 -0.014 23.414", "Ge 2.028 4.002 23.427", "Ge 2.017 1.988 24.840", "Ge 6.009 6.013 24.842", "Ge 2.017 6.013 24.842", "Ge 6.010 1.986 24.842", "Ge 4.013 1.970 26.282", "Ge -0.001 6.026 26.244", "Ge 4.013 6.026 26.283", "Ge 0.001 1.970 26.243", "Ga 0.000 -0.016 27.610", "Ga 4.013 3.998 27.606", "Si 4.012 -0.014 27.632", "Ge 0.000 3.999 27.605", "As 2.049 -0.015 29.047", "As 6.025 3.999 29.070", "As 5.976 -0.013 29.045", "As 2.002 3.998 29.071", "Ga 2.014 1.989 30.477", "Ga 6.012 6.009 30.475", "Ga 2.014 6.007 30.477", "Ga 6.012 1.991 30.478", "As 4.013 2.005 31.901", "As -0.001 6.028 31.882", "As 4.014 5.992 31.899", "As 0.000 1.970 31.883", "Ga 0.000 -0.015 33.322", "Ga 4.013 3.999 33.326", "Ga 4.013 -0.016 33.303", "Ga -0.001 3.999 33.282", "As 2.010 -0.016 34.726", "As 6.030 3.998 34.720", "As 6.016 -0.016 34.726", "As 1.996 3.998 34.720", "Ga 2.005 1.993 36.138", "Ga 6.022 6.004 36.138", "Ga 2.005 6.003 36.138", "Ga 6.022 1.993 36.138", "As 4.013 1.994 37.551", "As 0.000 6.006 37.555", "As 4.013 6.002 37.551", "As 0.000 1.990 37.555", "Ga 0.000 -0.016 38.970", "Ga 4.013 3.998 38.969", "Ga 4.013 -0.015 38.964", "Ga 0.000 3.998 38.969", "As 2.008 -0.016 40.382", "As 6.020 3.998 40.383", "As 6.019 -0.016 40.382", "As 2.007 3.998 40.383", "Ga 2.007 1.991 41.798", "Ga 6.020 6.005 41.798", "Ga 2.007 6.005 41.798", "Ga 6.020 1.991 41.798", "As 4.013 1.991 43.213", "As 0.000 6.005 43.212", "As 4.013 6.006 43.213", "As 0.000 1.992 43.212", "Ga 0.000 -0.015 44.626", "Ga 4.013 3.998 44.627", "Ga 4.013 -0.015 44.629", "Ga 0.000 3.998 44.628", "As 2.005 -0.015 46.043", "As 6.018 3.998 46.042", "As 6.022 -0.015 46.043", "As 2.008 3.998 46.042", "Ga 2.006 1.992 47.458", "Ga 6.020 6.005 47.458", "Ga 2.006 6.005 47.458", "Ga 6.020 1.992 47.458", "As 4.013 1.986 48.873", "As -0.001 6.000 48.873", "As 4.013 6.011 48.873", "As -0.001 1.997 48.873", "Ga -0.001 -0.015 50.276", "Ga 4.013 3.998 50.276", "Ga 4.013 -0.015 50.300", "Ga -0.001 3.999 50.301", "As 1.992 -0.015 51.705", "As 6.005 3.999 51.705", "As 6.034 -0.015 51.705", "As 2.020 3.999 51.705", "Ga 2.006 1.992 53.120", "Ga 6.019 6.005 53.120", "Ga 2.006 6.005 53.120", "Ga 6.019 1.992 53.120", "As 4.013 1.983 54.536", "As -0.001 5.997 54.536", "As 4.013 6.015 54.536", "As -0.001 2.001 54.536", "Ga -0.001 -0.014 55.993", "Ga 4.012 3.999 55.993", "Ge 4.012 -0.014 56.013", "Ge -0.001 3.999 56.013"]}, "run_times": ["r²SCAN relaxation in our DFT code, 6 runs (160 atoms): 266 to 464 s each on 16 vCPUs (AMD EPYC, Intel Xeon).", "search of the dopant's sites with the learned potential PET-MAD (160 atoms): 330 s on 16 vCPUs (AMD EPYC).", "r²SCAN single point in our DFT code, 9 runs (160 to 320 atoms): 277 to 721 s each on 32 vCPUs (AMD EPYC).", "HSE06 single point in our DFT code, 8 runs (160 atoms): 139 to 228 s each on 32 vCPUs (AMD EPYC).", "r²SCAN single point in our DFT code, 8 runs (160 atoms): 81 to 191 s each on 16 vCPUs (AMD EPYC).", "r²SCAN relaxation in our DFT code, 3 runs (320 atoms): 435 to 555 s each on 32 vCPUs (AMD EPYC).", "r²SCAN band edges of a bulk crystal in our DFT code, 4 runs (2 atoms): 4 to 8 s each on 16 vCPUs (AMD EPYC).", "HSE06 band edges of a bulk crystal in our DFT code, 2 runs (2 atoms): 6 to 7 s each on 16 vCPUs (AMD EPYC)."]}